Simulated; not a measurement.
{"formula": "C10H8Cu3I3N2S", "space_group": "P-1", "property": "orbital make-up of the electronic states", "method": {"name": "r²SCAN+rVV10, with Löwdin's projections of the states", "program": "our DFT code", "known_error": "In our tests on 61 crystals, our DFT code and VASP agreed within 0.05 eV on a centre and 1 point on a share nine times in ten, but another choice of orbitals often changes a share by 10 to 60% of itself, and typically moves a centre by 0.1 eV, or by 0.3 for an early metal's d and 0.7 for a metal's p."}, "notes": ["Our DFT code projects the states on free atoms' orbitals, made orthogonal by Löwdin's method, and our own script averages over energy, so counts and shares are approximate.", "A shell's centre is the mean energy of the middle 80% of its filled states, over all its element's atoms, and its marks are the means around their 10% and 90% points. Its count includes its share of the bonds, so a formally empty shell has one too.", "What a shell has below the lowest energy that is counted, as in the 2s bands of N, O and F, is left out, so its count can be short.", "Energies are from the valence-band top, and states are counted down to −12 eV. A shell may have gaps between its marks, so its centre is a mean and needn't be a level. Weight in a distant band can pull a mark far out, and the centre too.", "The shares of the highest filled and the lowest empty state are means over any states that are degenerate with them. Those within 0.3 eV can differ, since a flatter band nearby can outweigh that state.", "The rest of the states lies in shells that aren't named, such as most elements' outer s, or in no orbital, as between the atoms. Most metals' empty p shells aren't projected on, so their neighbours' counts and shares take in part of that weight.", "These states are calculated without spin–orbit coupling, which would split I 5p.", "The remaining notes are on the crystal's structure and ground state.", "r²SCAN binds monovalent Cu in halides too weakly against divalent Cu and the metal, by 0.3 to 0.5 eV for each Cu atom in our tests against measurement. So it makes the real CuCl, CuBr and CuI unstable, and halides with less Cu too stable.", "r²SCAN+rVV10 puts Cu's and Ag's filled d levels too high, so such a compound's gap is typically 0.6 to 1.1 eV too narrow, and can close."], "values": {"filled_shells": {"N 2p": {"electrons_per_atom": 2.8, "centre_eV": -6.38, "lower_mark_eV": -9.5, "upper_mark_eV": -3.1}, "H 1s": {"electrons_per_atom": 0.6, "centre_eV": -7.39, "lower_mark_eV": -9.8, "upper_mark_eV": -5.3}, "Cu 3d": {"electrons_per_atom": 9.8, "centre_eV": -1.52, "lower_mark_eV": -3.2, "upper_mark_eV": -0.5}, "C 2p": {"electrons_per_atom": 2.5, "centre_eV": -6.47, "lower_mark_eV": -9.7, "upper_mark_eV": -3.1}, "S 3p": {"electrons_per_atom": 4.4, "centre_eV": -4.38, "lower_mark_eV": -7.3, "upper_mark_eV": -0.7}, "I 5p": {"electrons_per_atom": 5.5, "centre_eV": -2.69, "lower_mark_eV": -4.3, "upper_mark_eV": -0.6}}, "shares_within_0.3_eV_of_the_valence_band_top_percent": {"Cu 3d": 56, "I 5p": 26, "S 3p": 12, "C 2p": 3, "N 2p": 1, "the rest": 2}, "shares_within_0.3_eV_of_the_conduction_band_bottom_percent": {"C 2p": 63, "N 2p": 16, "S 3p": 7, "Cu 3d": 5, "I 5p": 3, "the rest": 6}, "shares_of_the_highest_filled_state_percent": {"Cu 3d": 52, "I 5p": 29, "S 3p": 14, "C 2p": 1, "N 2p": 1, "the rest": 2}, "shares_of_the_lowest_empty_state_percent": {"C 2p": 62, "N 2p": 15, "S 3p": 8, "Cu 3d": 4, "I 5p": 2, "the rest": 9}}, "structure": {"cell": {"a": 9.6, "b": 9.935, "c": 10.126, "alpha": 61.63, "beta": 62.34, "gamma": 80.67}, "sites": [["N", "2i", 0.0528, 0.3207, 0.361], ["N", "2i", 0.3321, 0.7359, 0.0604], ["H", "2i", 0.0383, 0.3561, 0.1495], ["H", "2i", 0.0844, 0.3059, 0.5559], ["H", "2i", 0.1505, 0.8593, 0.0127], ["H", "2i", 0.2014, 0.6046, 0.9637], ["H", "2i", 0.2487, 0.5505, 0.389], ["H", "2i", 0.2903, 0.1442, 0.1123], ["H", "2i", 0.3218, 0.1006, 0.7988], ["H", "2i", 0.4779, 0.3736, 0.8975], ["Cu", "2i", 0.0841, 0.8786, 0.4903], ["Cu", "2i", 0.3226, 0.9506, 0.5163], ["Cu", "2i", 0.4663, 0.6448, 0.4691], ["C", "2i", 0.0853, 0.4039, 0.1984], ["C", "2i", 0.1109, 0.3755, 0.4249], ["C", "2i", 0.1755, 0.5422, 0.0951], ["C", "2i", 0.2031, 0.5123, 0.3315], ["C", "2i", 0.2347, 0.5957, 0.1646], ["C", "2i", 0.2745, 0.8671, 0.9798], ["C", "2i", 0.3705, 0.9983, 0.8628], ["C", "2i", 0.413, 0.1381, 0.088], ["C", "2i", 0.4671, 0.0028, 0.1809], ["C", "2i", 0.4858, 0.7343, 0.0305], ["S", "2i", 0.3396, 0.8432, 0.3477], ["I", "2i", 0.04, 0.9639, 0.7253], ["I", "2i", 0.2654, 0.416, 0.7247], ["I", "2i", 0.4762, 0.2244, 0.3704]], "relaxed_in": "r²SCAN+rVV10", "starting_structure": "a measured one from the Crystallography Open Database"}, "ground_state": {"method": "r²SCAN+rVV10", "program": "our DFT code", "energy_above_hull_meV_per_atom": 230, "magnetic_order": "none"}, "run_times": {"this_property": ["Our DFT code, r²SCAN+rVV10 single point with density of states (54 atoms, 36 k-points, 7×7×7 k-mesh for the density of states): 7.5 min on 16 vCPUs (AMD EPYC)."]}}